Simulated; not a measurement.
{"formula": "Sr3Ir2C", "space_group": "C2/c", "property": "surface energy and work function", "of": {"face": "(1 1 1)", "termination": "Sr, with Sr at 1.05 Å beneath it as cut"}, "method": {"name": "r²SCAN on a slab", "program": "dft", "known_error": "In our r²SCAN tests, work functions were 0.2 eV too low on average and up to 0.7 (37 faces of 16 crystals), and five elements' mean surface energies within 21% of measurement; compounds' are untested."}, "notes": ["The surface stress is rough: in our test on one face of a metal, it went from 0.8 to 1.9 N/m with the mesh and the thickness.", "The cut isn't flat, but goes round some atoms.", "The slab is bare and stoichiometric. A learned potential (PET-OMat) chose its cut and starting positions, from which r²SCAN relaxed it. A reconstruction may have been missed, and no other thickness was tried.", "The values leave out spin–orbit coupling."], "caution": "Some of these results are doubtful; see the notes after them.", "values": {"surface_energy_J_per_m2": 0.67, "work_function_eV": 2.29, "tensile_surface_stress_averaged_over_directions_N_per_m": 2.2, "outer_atoms_move_out_from_slab_middle_A": {"Sr": -0.88}}, "structure": {"cell": {"a": 9.406, "b": 8.826, "c": 7.206, "beta": 100.48}, "sites": [["Sr", "4e", 0, 0.1071, 0.25], ["Sr", "8f", 0.1728, 0.4292, 0.9889], ["Ir", "8f", 0.1608, 0.2296, 0.6273], ["C", "4e", 0, 0.7816, 0.25]], "relaxed_in": "r²SCAN", "starting_structure": "a calculated one from the Alexandria database", "slab": {"atoms": 36, "thickness_A": 13.4, "surface_cell": {"a": 6.45, "b": 10.29, "gamma": 97.6}}}, "ground_state": {"method": "r²SCAN", "program": "dft", "energy_above_hull_meV_per_atom": 26, "magnetic_order": "none"}, "notes_on_the_results": {"notes": ["Relaxing moves Sr atoms by up to 3.2 Å, so the values are of a face that has rearranged, and may no longer end as it was cut.", "The cut breaks 18.2 Sr–Ir (3.06 to 3.47 Å) bonds per nm², besides 6.1 Sr–C (3.55 Å) contacts, for the two new faces together.", "Another cut of this face gives 0.67 J/m²."]}, "run_times": {"this_property": ["The learned potential PET-OMat, first guess at the structure, which DFT may not use (12 atoms): 8 s on 4 vCPUs (AMD EPYC).", "The learned potential PET-OMat, screening and relaxations of candidate slabs, 3 runs (at most 112 atoms): from 2.0 min (1 face) to 8.5 min (15 faces) on 16 vCPUs, summing to 13 min.", "r²SCAN relaxation in a fixed cell, 6 runs (cell with vacuum): from 2.1 min (48 atoms, 15 k-points, 7 steps) to 7.4 min (60 atoms, 12 k-points, 9 steps) on 16 vCPUs (Intel Xeon), summing to 23 min.", "r²SCAN single point, 9 runs: from 45 s (12 atoms, 810 k-points) to 5.2 min (60 atoms, 30 k-points, cell with vacuum) on 16 vCPUs, summing to 19 min.", "Together these used 15 vCPU-hours.", "These runs were for 6 cuts of its faces together."]}}